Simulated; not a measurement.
{"formula": "Cu2Au2Zn", "space_group": "C2/m", "property": "optical response and colour of a metal", "method": {"name": "r²SCAN", "program": "dft", "known_error": "In our tests on 21 metals, its reflectance near 633 nm missed the measured one by 4 percentage points in the median, but by 19 to 28 in copper, TiN and AuAl₂, and in an earlier test by 38 in VN."}, "notes": ["The spectrum is that of independent particles, without local fields or spin–orbit coupling. The free electrons' damping isn't calculated, but taken as 0.1 eV. The transitions between bands are smeared by 0.1 eV, and their lifetimes, which would smooth peaks and dips, are left out.", "A reflectance is a flat surface's at normal incidence, and the colour is that of its mirror reflection in daylight. They and ε are means over polarisations. The film is free-standing and has that mean ε, and the sunlight is AM1.5G. The sphere is far smaller than the wavelength, and a value for a range is a mean over photon energy.", "r²SCAN puts the filled d bands of Cu and Au too high, so any transitions from them begin too low, in a true metal by some tenths of an eV.", "The lowest plasmon is taken as the first energy at which ε₁ rises through zero with an ε₂ under 2, or under 5 if that zero is sharp."], "structure": {"cell": {"a": 8.449, "b": 3.876, "c": 5.981, "beta": 132.59}, "sites": [["Cu", "4i", 0.1922, 0, 0.5863], ["Au", "4i", 0.4119, 0, 0.2006], ["Zn", "2a", 0, 0, 0]], "relaxed_in": "r²SCAN", "starting_structure": "a calculated one from the Alexandria database"}, "values": {"unscreened_plasma_energy_of_free_electrons_eV": 8.65, "least_unscreened_plasma_energy_over_polarisations_eV": 8.58, "polarisation_of_plasmon_and_onset": "none, as they are those of the mean ε", "lowest_plasmon_eV": null, "interband_onset_eV": null, "reflectance_percent": {"450 nm": 46, "550 nm": 66, "633 nm": 85, "650 nm": 87}, "permittivity_at_633_nm": {"ε1": -13, "ε2": 4.3}, "interband_ε2": {"0.5 eV": 49, "0.75 eV": 31, "1 eV": 12, "1.25 eV": 5.7, "1.5 eV": 3.9, "2 eV": 3.6, "3 eV": 8.5, "5 eV": 4.7}, "plasmonic_quality_−ε1/ε2_at_633_nm": 3.0, "colour_CIELAB": {"L*": 86, "a*": 6, "b*": 19, "C*": 20}, "sunlight_absorbed_by_an_opaque_piece_percent": 20, "daylight_through_a_10_nm_film_percent": 48, "width_of_hyperbolic_range_eV": 0.0, "absorption_of_a_small_sphere_in_water_um2_per_um3": {"400 to 700 nm": 29, "700 to 1350 nm": 1.1}, "mean_interband_ε2_from_800_to_2500_nm": 19}, "ground_state": {"method": "r²SCAN", "program": "dft", "energy_above_hull_meV_per_atom": 14, "magnetic_order": "none"}, "notes_on_the_results": {"notes": ["The free electrons' plasma energy is 8.65 eV (8.7 along b, 8.6 at 17° from c and 8.6 at 25° from a). The mean ε₁ first rises through zero at 7.91 eV, but with an ε₂ of 3.2 that is too damped to count as a plasmon. With such a loss a zero counts only if its width is under a fifth of its energy, and this one's width is more than that energy. The mean ε has no plasmon up to 22 eV.", "Up to 8 eV, the mean ε₂ of the transitions between bands has a local peak of 8.8 at 3.2 eV. It is already over 1 at 0.3 eV, the lowest energy that is looked at, so no onset is given.", "At 633 nm, depending on the polarisation, the reflectance runs from 82 to 86%, a contrast of 4 points.", "The absorption of a small sphere of it in water has no strong, clear peak between 0.5 and 5 eV, but rises to 89 μm² per μm³ by 5 eV. The sphere's plasmon needs ε₁ near −3.5 and a small ε₂.", "From 7.50 eV to 8 eV, the highest that is looked at, ε₁ is negative for one polarisation and positive for another. But to count as hyperbolic it has to be larger in size than ε₂ in both, and no such range is 0.05 eV wide. Within that stretch it comes nearest at 7.99 eV, where ε is −0.21 + 3.0i at 17° from a and 0.17 + 3.3i at 59° from c."]}, "run_times": {"this_property": ["r²SCAN single point with independent-particle optics (5 atoms, 864 k-points, 432-point k-mesh for the optics, 69 bands, k·p interpolation between the k-points): 75 s on 4 vCPUs (AMD EPYC)."]}}